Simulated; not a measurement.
{"formula": "Ag2AuF", "space_group": "P4/mmm", "property": "relaxed structure and formation energy", "method": {"name": "r²SCAN", "program": "dft", "known_error": "On compounds other than oxides and halides in our tests, it missed measured formation enthalpies by 0.06 eV per atom and volumes by 1.6% on average. Its competing phases and elements may have used any of our builds. Put on one zero, their energies agreed within 0.13 meV per atom in nine of ten, but about one magnetic run in fifty ended in another state."}, "notes": ["A learned potential took the relaxation's first steps, and DFT finished it. No distortion of lower symmetry was looked for, except any that an order of spins or orbitals brings, so the crystal may be unstable against one.", "The values with spin–orbit coupling rest on a further run, with no atom moved. All the others leave it out.", "The hull is built from a list of measured and predicted phases of these elements, in the same method. Most of those were relaxed by a learned potential and then loosely by DFT, which in a few left the potential's cell as it was.", "In our tests the cohesive energies of 22 transition metals missed by 0.4 eV per atom on average, and a compound carries its elements' errors in proportion.", "The states at the Fermi level are averaged over about 0.1 eV.", "The formation energy is relative to fcc Ag, fcc Au and F₂ molecules."], "values": {"formation_energy_eV_per_atom": -0.637, "energy_above_hull_meV_per_atom": 2, "cohesive_energy_eV_per_atom": 3.15, "band_gap_eV": 0.0, "states_at_fermi_level_per_eV_per_atom": 0.14, "unenhanced_sommerfeld_coefficient_mJ_per_K2_per_mol_of_atoms": 0.34, "density_g_per_cm3": 11.74, "volume_Å3_per_atom": 15.27, "magnetic_order": "none", "formation_energy_with_spin_orbit_eV_per_atom": -0.636, "band_gap_with_spin_orbit_eV": 0.0, "states_at_fermi_level_with_spin_orbit_per_eV_per_atom": 0.14, "dimensions_of_bonding": 3, "is_polar": false, "nearest_neighbours_Å": {"Ag–F": 2.59, "Au–Au": 2.89}, "neighbours": {"Ag": "4 F at 2.59 Å, 5 Ag (4 at 2.89 and 1 at 3.18 Å) and 4 Au at 2.90 Å", "Au": "4 Au at 2.89 Å and 8 Ag at 2.90 Å [cuboctahedron]", "F": "8 Ag at 2.59 Å [FAg₈ cube]"}, "lowest_mixture_of_other_formulas": [{"formula": "Ag2F", "space_group": "P-3m1", "share_of_atoms": 0.417, "formation_energy_eV_per_atom": -0.847, "structure_is_from": "the Materials Project"}, {"formula": "AgAu3", "space_group": "Pm-3m", "share_of_atoms": 0.333, "formation_energy_eV_per_atom": -0.06, "structure_is_from": "the Materials Project"}, {"formula": "Ag5F4", "space_group": "C2/m", "share_of_atoms": 0.25, "formation_energy_eV_per_atom": -1.064, "structure_is_from": "our own calculations"}], "energy_above_that_mixture_meV_per_atom": 2}, "structure": {"cell": {"a": 2.893, "c": 7.295}, "sites": [["Ag", "2g", 0, 0, 0.2818], ["Au", "1c", 0.5, 0.5, 0], ["F", "1d", 0.5, 0.5, 0.5]], "relaxed_in": "r²SCAN", "before_relaxation": {"source": "a calculated one from the Alexandria database", "space_group": "P4/mmm", "cell": {"a": 2.952, "c": 7.349}, "sites": [["Ag", "2g", 0, 0, 0.2794], ["Au", "1c", 0.5, 0.5, 0], ["F", "1d", 0.5, 0.5, 0.5]]}}, "notes_on_the_results": {"notes": ["Through its 4 F, Ag shares a face with 1 Ag, edges with 8 Ag, and corners with 8 Ag (Ag–F–Ag 104 to 180°). That count leaves out Au.", "Another structure of this formula, one from Alexandria in space group R3m, lies 5 meV per atom below the crystal, which counts as a tie, and has nearly the same volume.", "No lower state came from starting with parallel spins."]}, "run_times": {"relaxation_and_ground_state": ["The learned potential PET-MAD, first guess at the structure, which DFT may not use (4 atoms): 14 s on 4 vCPUs (AMD EPYC).", "r²SCAN single point, 4 runs (4 atoms): from 4 s (144 k-points, spin-polarised) to 7 s (576 k-points, spin-polarised, light settings) on 4 vCPUs (AMD EPYC), summing to 25 s.", "r²SCAN relaxation (4 atoms, 588 k-points, 7 steps): 12 s on 4 vCPUs (AMD EPYC).", "r²SCAN relaxation (4 atoms, 3,468 k-points, 6 steps): 12 s on 16 vCPUs (AMD EPYC).", "r²SCAN single point with band energies (4 atoms, 726 k-points, bands at 329 k-points): 8 s on 4 vCPUs (AMD EPYC).", "r²SCAN single point with density of states (4 atoms, 2,250 k-points): 16 s on 4 vCPUs (AMD EPYC).", "r²SCAN+SOC single point with density of states (4 atoms, 2,250 k-points): 15 s on 16 vCPUs (AMD EPYC).", "Together these used 12 vCPU-minutes."]}}